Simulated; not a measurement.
{"material": "amorphous Si₀.₉Pr₀.₁O₁.₉₅ on GaN", "family": "amorphous insulators on GaN and silicon carbide", "design": {"channel": "GaN", "host": "Si", "guest": "Pr", "share": 0.1, "nitrogen": 0}, "what": "one periodic stack of amorphous Si₀.₉Pr₀.₁O₁.₉₅ and GaN(0001), with two interfaces", "formula": "Ga120Pr4H18N120O87Si36", "method": "Quenched from the melt with the learned potential PET-MAD, and partly relaxed in r²SCAN (our DFT code) with the channel's inner planes held. The barriers use this stack's line-up, HSE06 edges for the channel, and dielectric-dependent PBE0 edges for the vibrating glass. The channel is two mirrored halves, whose backs are capped with hydrogen and face each other across a gap.", "check_against_measurements": {"summary": "Barriers for holes were compared with 18 photoemission values from three groups, mostly of simple oxides on GaN. A change of insulator within one group's values was 0.63 eV off, against 1.03 eV for predicting no change, but among the metal oxides alone it was hardly better than predicting no change. Barriers for electrons failed the same check (1.6 eV off, no better than no change), and oxynitrides, the interface's own dipole and the other properties are unchecked.", "properties": {"barrier for holes": {"bar": "missed, with an error in a change of 0.63 eV, where 0.5 was allowed and predicting no change gives 1.03", "least_change_taken_as_resolved": "0.65 eV"}}, "failed": {"barrier for electrons": "an error in a change of 1.63 eV, against a bar of 0.50 and 1.60 for predicting no change"}}, "known_limit": "Against 12 measured cases on GaN and SiC, ten of this method's conduction edges were within about 0.8 eV, as often high as low. MgO's was about 3 eV too low, and that of an oxide of Al and Ti 1.5 eV too high. So a change in the barrier for electrons between insulators was no better than predicting none. Where our DFT code holds a lanthanide's 4f shell in the core, it uses pslibrary's PAW files with an added f projector. That projector was set by agreement with VASP, so a repeat in VASP isn't wholly independent.", "caveats": ["The learned potential treated Pr as La. DFT has Pr with its 4f shell in the core, so the edges leave out any 4f levels.", "By our own rule, a cell is partly crystallised if its cations' strongest Bragg peak is over half a perfect crystal's. Glassy ones have 0.15 to 0.4 of it, and some lie between.", "The hybrid's gaps of these glasses can miss those of real films by about 2 eV either way. Silica's is 9.9 eV against a measured 8.9 (Afanas'ev and Stesmans, 2000), and MgO's barriers on GaN are 2.3 eV for holes and 0.1 for electrons, against a measured 1.2 and 2.8 (Supardan and colleagues, 2019)."], "against_photoemission": "This very pair wasn't compared. In the check's SiO₂ on GaN, the barrier for holes is within 0.1 eV of the median of 2 series of measurements (whose values span 1.2 eV). This design may miss by another amount.", "quench_ps": 13.8, "partly_crystallised": false, "strongest_bragg_peak_of_the_cations": 0.234, "barriers_ev": {"electrons": 4.811, "holes": 0.907}, "r2scan_gap_at_one_k_point_ev": 0.102, "largest_force_left_ev_angstrom": 0.129, "structure_from_learned_potential": {"lattice_angstrom": [[9.567, 5.524, 0.0], [-9.567, 5.524, 0.0], [0.0, 0.0, 48.7]], "sites_fractional": [["Ga", 0.9967, 0.4981, 0.5757], ["Ga", 0.1738, 0.8375, 0.5736], ["Ga", 0.9922, 0.9849, 0.5789], ["Ga", 0.1662, 0.3377, 0.5762], ["Ga", 0.3386, 0.6765, 0.5742], ["Ga", 0.3363, 0.1713, 0.5767], ["Ga", 0.5099, 0.4997, 0.5737], ["Ga", 0.6613, 0.8282, 0.5753], ["Ga", 0.5057, 0.0053, 0.5732], ["Ga", 0.6683, 0.3317, 0.5764], ["Ga", 0.8415, 0.6753, 0.5715], ["Ga", 0.8393, 0.1663, 0.5755], ["N", 0.1656, 0.6639, 0.5626], ["N", 0.3384, 0.0084, 0.5617], ["N", 0.1597, 0.163, 0.5665], ["N", 0.3394, 0.5034, 0.5651], ["N", 0.502, 0.8355, 0.5608], ["N", 0.5027, 0.3329, 0.5614], ["N", 0.6727, 0.6683, 0.5615], ["N", 0.8319, 0.9937, 0.5643], ["N", 0.6754, 0.1704, 0.5627], ["N", 0.8323, 0.5027, 0.5633], ["N", 0.0083, 0.8357, 0.5609], ["N", 0.0033, 0.3358, 0.5616], ["Ga", 0.1659, 0.6658, 0.5224], ["Ga", 0.3343, 0.0019, 0.5222], ["Ga", 0.1653, 0.1654, 0.524], ["Ga", 0.3338, 0.5002, 0.523], ["Ga", 0.5004, 0.8336, 0.5216], ["Ga", 0.5003, 0.3325, 0.5222], ["Ga", 0.6672, 0.6671, 0.5216], ["Ga", 0.8335, 0.9991, 0.5234], ["Ga", 0.6683, 0.1676, 0.5226], ["Ga", 0.8328, 0.4994, 0.5225], ["Ga", 0.0016, 0.8347, 0.5214], ["Ga", 0.0003, 0.3336, 0.5222], ["N", 0.0, 0.5, 0.5097], ["N", 0.1667, 0.8333, 0.5097], ["N", 0.0, 0.0, 0.5097], ["N", 0.1667, 0.3333, 0.5097], ["N", 0.3333, 0.6667, 0.5097], ["N", 0.3333, 0.1667, 0.5097], ["N", 0.5, 0.5, 0.5097], ["N", 0.6667, 0.8333, 0.5097], ["N", 0.5, 0.0, 0.5097], ["N", 0.6667, 0.3333, 0.5097], ["N", 0.8333, 0.6667, 0.5097], ["N", 0.8333, 0.1667, 0.5097], ["Ga", 0.0, 0.5, 0.4695], ["Ga", 0.1667, 0.8333, 0.4695], ["Ga", 0.0, 0.0, 0.4695], ["Ga", 0.1667, 0.3333, 0.4695], ["Ga", 0.3333, 0.6667, 0.4695], ["Ga", 0.3333, 0.1667, 0.4695], ["Ga", 0.5, 0.5, 0.4695], ["Ga", 0.6667, 0.8333, 0.4695], ["Ga", 0.5, 0.0, 0.4695], ["Ga", 0.6667, 0.3333, 0.4695], ["Ga", 0.8333, 0.6667, 0.4695], ["Ga", 0.8333, 0.1667, 0.4695], ["N", 0.1667, 0.6667, 0.4563], ["N", 0.3333, 1.0, 0.4563], ["N", 0.1667, 0.1667, 0.4563], ["N", 0.3333, 0.5, 0.4563], ["N", 0.5, 0.8333, 0.4563], ["N", 0.5, 0.3333, 0.4563], ["N", 0.6667, 0.6667, 0.4563], ["N", 0.8333, 1.0, 0.4563], ["N", 0.6667, 0.1667, 0.4563], ["N", 0.8333, 0.5, 0.4563], ["N", 0.0, 0.8333, 0.4563], ["N", 1.0, 0.3333, 0.4563], ["Ga", 0.1667, 0.6667, 0.4161], ["Ga", 0.3333, 1.0, 0.4161], ["Ga", 0.1667, 0.1667, 0.4161], ["Ga", 0.3333, 0.5, 0.4161], ["Ga", 0.5, 0.8333, 0.4161], ["Ga", 0.5, 0.3333, 0.4161], ["Ga", 0.6667, 0.6667, 0.4161], ["Ga", 0.8333, 1.0, 0.4161], ["Ga", 0.6667, 0.1667, 0.4161], ["Ga", 0.8333, 0.5, 0.4161], ["Ga", 0.0, 0.8333, 0.4161], ["Ga", 1.0, 0.3333, 0.4161], ["N", 0.0, 0.5, 0.403], ["N", 0.1667, 0.8333, 0.403], ["N", 0.0, 0.0, 0.403], ["N", 0.1667, 0.3333, 0.403], ["N", 0.3333, 0.6667, 0.403], ["N", 0.3333, 0.1667, 0.403], ["N", 0.5, 0.5, 0.403], ["N", 0.6667, 0.8333, 0.403], ["N", 0.5, 0.0, 0.403], ["N", 0.6667, 0.3333, 0.403], ["N", 0.8333, 0.6667, 0.403], ["N", 0.8333, 0.1667, 0.403], ["Ga", 0.0, 0.5, 0.3628], ["Ga", 0.1667, 0.8333, 0.3628], ["Ga", 0.0, 0.0, 0.3628], ["Ga", 0.1667, 0.3333, 0.3628], ["Ga", 0.3333, 0.6667, 0.3628], ["Ga", 0.3333, 0.1667, 0.3628], ["Ga", 0.5, 0.5, 0.3628], ["Ga", 0.6667, 0.8333, 0.3628], ["Ga", 0.5, 0.0, 0.3628], ["Ga", 0.6667, 0.3333, 0.3628], ["Ga", 0.8333, 0.6667, 0.3628], ["Ga", 0.8333, 0.1667, 0.3628], ["N", 0.1667, 0.6667, 0.3497], ["N", 0.3333, 1.0, 0.3497], ["N", 0.1667, 0.1667, 0.3497], ["N", 0.3333, 0.5, 0.3497], ["N", 0.5, 0.8333, 0.3497], ["N", 0.5, 0.3333, 0.3497], ["N", 0.6667, 0.6667, 0.3497], ["N", 0.8333, 1.0, 0.3497], ["N", 0.6667, 0.1667, 0.3497], ["N", 0.8333, 0.5, 0.3497], ["N", 0.0, 0.8333, 0.3497], ["N", 1.0, 0.3333, 0.3497], ["H", 0.3333, 1.0, 0.3287], ["H", 0.1667, 0.1667, 0.3287], ["H", 0.3333, 0.5, 0.3287], ["H", 0.5, 0.8333, 0.3287], ["H", 0.6667, 0.6667, 0.3287], ["H", 0.6667, 0.1667, 0.3287], ["H", 0.8333, 0.5, 0.3287], ["H", 0.0, 0.8333, 0.3287], ["H", 1.0, 0.3333, 0.3287], ["Ga", 0.0015, 0.5068, 0.0013], ["Ga", 0.1717, 0.8369, 0.0015], ["Ga", 0.9947, 0.0031, 0.9982], ["Ga", 0.1716, 0.3355, 0.9994], ["Ga", 0.3281, 0.6601, 0.0004], ["Ga", 0.3312, 0.1677, 0.0029], ["Ga", 0.5041, 0.4978, 0.9999], ["Ga", 0.6637, 0.829, 0.0008], ["Ga", 0.4979, 0.9989, 0.002], ["Ga", 0.6661, 0.3322, 0.0], ["Ga", 0.8427, 0.6728, 0.9964], ["Ga", 0.8299, 0.1629, 0.0023], ["N", 0.1692, 0.671, 0.015], ["N", 0.3343, 0.0016, 0.014], ["N", 0.1598, 0.1661, 0.0135], ["N", 0.3372, 0.4982, 0.0137], ["N", 0.4958, 0.83, 0.0126], ["N", 0.5024, 0.3319, 0.0143], ["N", 0.6719, 0.6651, 0.0117], ["N", 0.8291, 0.9975, 0.0146], ["N", 0.6648, 0.1654, 0.0142], ["N", 0.8297, 0.5014, 0.0127], ["N", 0.0041, 0.8401, 0.012], ["N", 0.0011, 0.3346, 0.0109], ["Ga", 0.1675, 0.6676, 0.0541], ["Ga", 0.3331, 0.9999, 0.0541], ["Ga", 0.1646, 0.1663, 0.0534], ["Ga", 0.3342, 0.4995, 0.0534], ["Ga", 0.4994, 0.8324, 0.0533], ["Ga", 0.5011, 0.3338, 0.0537], ["Ga", 0.668, 0.6659, 0.0526], ["Ga", 0.8333, 0.9993, 0.0539], ["Ga", 0.6663, 0.1671, 0.054], ["Ga", 0.8322, 0.5008, 0.0529], ["Ga", 0.9999, 0.8342, 0.0527], ["Ga", 0.001, 0.334, 0.0529], ["N", 0.0, 0.5, 0.0665], ["N", 0.1667, 0.8333, 0.0665], ["N", 0.0, 0.0, 0.0665], ["N", 0.1667, 0.3333, 0.0665], ["N", 0.3333, 0.6667, 0.0665], ["N", 0.3333, 0.1667, 0.0665], ["N", 0.5, 0.5, 0.0665], ["N", 0.6667, 0.8333, 0.0665], ["N", 0.5, 0.0, 0.0665], ["N", 0.6667, 0.3333, 0.0665], ["N", 0.8333, 0.6667, 0.0665], ["N", 0.8333, 0.1667, 0.0665], ["Ga", 0.0, 0.5, 0.1067], ["Ga", 0.1667, 0.8333, 0.1067], ["Ga", 0.0, 0.0, 0.1067], ["Ga", 0.1667, 0.3333, 0.1067], ["Ga", 0.3333, 0.6667, 0.1067], ["Ga", 0.3333, 0.1667, 0.1067], ["Ga", 0.5, 0.5, 0.1067], ["Ga", 0.6667, 0.8333, 0.1067], ["Ga", 0.5, 0.0, 0.1067], ["Ga", 0.6667, 0.3333, 0.1067], ["Ga", 0.8333, 0.6667, 0.1067], ["Ga", 0.8333, 0.1667, 0.1067], ["N", 0.1667, 0.6667, 0.1198], ["N", 0.3333, 1.0, 0.1198], ["N", 0.1667, 0.1667, 0.1198], ["N", 0.3333, 0.5, 0.1198], ["N", 0.5, 0.8333, 0.1198], ["N", 0.5, 0.3333, 0.1198], ["N", 0.6667, 0.6667, 0.1198], ["N", 0.8333, 1.0, 0.1198], ["N", 0.6667, 0.1667, 0.1198], ["N", 0.8333, 0.5, 0.1198], ["N", 0.0, 0.8333, 0.1198], ["N", 1.0, 0.3333, 0.1198], ["Ga", 0.1667, 0.6667, 0.16], ["Ga", 0.3333, 1.0, 0.16], ["Ga", 0.1667, 0.1667, 0.16], ["Ga", 0.3333, 0.5, 0.16], ["Ga", 0.5, 0.8333, 0.16], ["Ga", 0.5, 0.3333, 0.16], ["Ga", 0.6667, 0.6667, 0.16], ["Ga", 0.8333, 1.0, 0.16], ["Ga", 0.6667, 0.1667, 0.16], ["Ga", 0.8333, 0.5, 0.16], ["Ga", 0.0, 0.8333, 0.16], ["Ga", 1.0, 0.3333, 0.16], ["N", 0.0, 0.5, 0.1731], ["N", 0.1667, 0.8333, 0.1731], ["N", 0.0, 0.0, 0.1731], ["N", 0.1667, 0.3333, 0.1731], ["N", 0.3333, 0.6667, 0.1731], ["N", 0.3333, 0.1667, 0.1731], ["N", 0.5, 0.5, 0.1731], ["N", 0.6667, 0.8333, 0.1731], ["N", 0.5, 0.0, 0.1731], ["N", 0.6667, 0.3333, 0.1731], ["N", 0.8333, 0.6667, 0.1731], ["N", 0.8333, 0.1667, 0.1731], ["Ga", 0.0, 0.5, 0.2133], ["Ga", 0.1667, 0.8333, 0.2133], ["Ga", 0.0, 0.0, 0.2133], ["Ga", 0.1667, 0.3333, 0.2133], ["Ga", 0.3333, 0.6667, 0.2133], ["Ga", 0.3333, 0.1667, 0.2133], ["Ga", 0.5, 0.5, 0.2133], ["Ga", 0.6667, 0.8333, 0.2133], ["Ga", 0.5, 0.0, 0.2133], ["Ga", 0.6667, 0.3333, 0.2133], ["Ga", 0.8333, 0.6667, 0.2133], ["Ga", 0.8333, 0.1667, 0.2133], ["N", 0.1667, 0.6667, 0.2265], ["N", 0.3333, 1.0, 0.2265], ["N", 0.1667, 0.1667, 0.2265], ["N", 0.3333, 0.5, 0.2265], ["N", 0.5, 0.8333, 0.2265], ["N", 0.5, 0.3333, 0.2265], ["N", 0.6667, 0.6667, 0.2265], ["N", 0.8333, 1.0, 0.2265], ["N", 0.6667, 0.1667, 0.2265], ["N", 0.8333, 0.5, 0.2265], ["N", 0.0, 0.8333, 0.2265], ["N", 1.0, 0.3333, 0.2265], ["H", 0.3333, 1.0, 0.2474], ["H", 0.1667, 0.1667, 0.2474], ["H", 0.3333, 0.5, 0.2474], ["H", 0.5, 0.8333, 0.2474], ["H", 0.6667, 0.6667, 0.2474], ["H", 0.6667, 0.1667, 0.2474], ["H", 0.8333, 0.5, 0.2474], ["H", 0.0, 0.8333, 0.2474], ["H", 1.0, 0.3333, 0.2474], ["Si", 0.7693, 0.6081, 0.8068], ["O", 0.377, 0.8248, 0.9244], ["O", 0.9101, 0.7098, 0.6574], ["Si", 0.0342, 0.6971, 0.9503], ["O", 0.7218, 0.8044, 0.7022], ["O", 0.1089, 0.9577, 0.75], ["O", 0.8159, 0.0736, 0.6924], ["O", 0.4949, 0.9729, 0.6097], ["O", 0.8471, 0.8652, 0.8578], ["Si", 0.0649, 0.4627, 0.6784], ["O", 0.3731, 0.3033, 0.9201], ["O", 0.5117, 0.2541, 0.7093], ["Si", 0.1531, 0.3792, 0.8119], ["Si", 0.2692, 0.0059, 0.8163], ["Si", 0.7896, 0.1316, 0.7209], ["Si", 0.7406, 0.082, 0.8966], ["O", 0.0613, 0.6769, 0.9187], ["O", 0.9297, 0.8615, 0.6101], ["O", 0.991, 0.9931, 0.7067], ["Pr", 0.5041, 0.9133, 0.8324], ["Si", 0.3339, 0.3843, 0.7654], ["O", 0.4906, 0.0246, 0.9619], ["Si", 0.5135, 0.3298, 0.6259], ["O", 0.2154, 0.8435, 0.8038], ["O", 0.1946, 0.8446, 0.9605], ["O", 0.7163, 0.443, 0.7985], ["O", 0.2977, 0.4277, 0.7941], ["O", 0.3217, 0.7363, 0.859], ["O", 0.3171, 0.7042, 0.6145], ["O", 0.6747, 0.1525, 0.9184], ["O", 0.3407, 0.3551, 0.6953], ["O", 0.2164, 0.2329, 0.7535], ["O", 0.9469, 0.4535, 0.612], ["Si", 0.3519, 0.3226, 0.9518], ["O", 0.9338, 0.718, 0.8046], ["O", 0.2059, 0.8572, 0.6102], ["O", 0.6999, 0.6273, 0.7776], ["O", 0.2281, 0.1201, 0.8819], ["O", 0.8856, 0.175, 0.8824], ["Si", 0.554, 0.6254, 0.6295], ["O", 0.9857, 0.0734, 0.779], ["O", 0.3119, 0.1777, 0.9665], ["O", 0.1251, 0.9646, 0.6508], ["O", 0.0096, 0.563, 0.9669], ["O", 0.1842, 0.5703, 0.6571], ["O", 0.9748, 0.3276, 0.6585], ["O", 0.7058, 0.4229, 0.7438], ["Si", 0.1339, 0.0865, 0.7701], ["O", 0.5919, 0.7492, 0.6087], ["Si", 0.9308, 0.1855, 0.7737], ["Si", 0.7009, 0.7233, 0.8577], ["Si", 0.6206, 0.0423, 0.767], ["O", 0.4187, 0.0687, 0.8287], ["O", 0.3617, 0.2289, 0.6127], ["O", 0.5172, 0.2572, 0.8878], ["O", 0.6121, 0.9818, 0.8773], ["O", 0.3414, 0.0462, 0.9212], ["Si", 0.9727, 0.3347, 0.6254], ["O", 0.7419, 0.2444, 0.7129], ["O", 0.3893, 0.5347, 0.6367], ["O", 0.8752, 0.9323, 0.6576], ["Si", 0.9902, 0.6795, 0.683], ["Si", 0.2326, 0.4998, 0.9416], ["O", 0.4954, 0.4577, 0.9628], ["O", 0.767, 0.1123, 0.9642], ["Si", 0.0797, 0.9239, 0.7182], ["O", 0.219, 0.3545, 0.9596], ["O", 0.61, 0.5227, 0.6994], ["Si", 0.2598, 0.5555, 0.6313], ["Si", 0.7967, 0.9794, 0.9509], ["Pr", 0.4837, 0.7387, 0.8957], ["Si", 0.8501, 0.9493, 0.6898], ["O", 0.2809, 0.6158, 0.9652], ["O", 0.6561, 0.6424, 0.8876], ["O", 0.1577, 0.4445, 0.7018], ["O", 0.0773, 0.4452, 0.9296], ["O", 0.5093, 0.3399, 0.6585], ["O", 0.6359, 0.6725, 0.6573], ["O", 0.8496, 0.4434, 0.9051], ["Si", 0.3163, 0.4774, 0.7089], ["O", 0.8927, 0.1835, 0.6116], ["O", 0.7066, 0.6126, 0.8357], ["O", 0.0972, 0.5192, 0.88], ["O", 0.343, 0.4914, 0.7412], ["O", 0.0335, 0.334, 0.7875], ["O", 0.5121, 0.921, 0.7853], ["Si", 0.1675, 0.6096, 0.8529], ["O", 0.4411, 0.6246, 0.6953], ["O", 0.6336, 0.3061, 0.6132], ["O", 0.6716, 0.2982, 0.9624], ["O", 0.5664, 0.4988, 0.6126], ["Si", 0.631, 0.2669, 0.731], ["O", 0.6729, 0.8368, 0.9635], ["Si", 0.6014, 0.6593, 0.6902], ["O", 0.2386, 0.0971, 0.794], ["Si", 0.073, 0.7793, 0.8228], ["O", 0.0586, 0.6619, 0.8436], ["O", 0.1494, 0.408, 0.6142], ["O", 0.9276, 0.2053, 0.7401], ["Si", 0.0144, 0.5135, 0.9077], ["O", 0.9615, 0.5214, 0.6871], ["O", 0.3648, 0.9544, 0.6537], ["Si", 0.3454, 0.9297, 0.9394], ["Si", 0.362, 0.173, 0.9001], ["O", 0.3461, 0.534, 0.9187], ["O", 0.7656, 0.976, 0.9187], ["O", 0.1518, 0.7628, 0.6739], ["Si", 0.2247, 0.9291, 0.6701], ["O", 0.9843, 0.7556, 0.7111], ["O", 0.4775, 0.3798, 0.7666], ["O", 0.2275, 0.9907, 0.7004], ["O", 0.6655, 0.0013, 0.7375], ["Pr", 0.6541, 0.4553, 0.9096], ["Si", 0.9599, 0.865, 0.6433], ["Si", 0.4909, 0.363, 0.6912], ["O", 0.9032, 0.7175, 0.9595], ["Pr", 0.0263, 0.0862, 0.8639], ["O", 0.1723, 0.5152, 0.8279], ["Si", 0.652, 0.1545, 0.9503], ["Si", 0.3476, 0.8805, 0.6238], ["O", 0.9508, 0.0262, 0.9623], ["Si", 0.6442, 0.4618, 0.7705], ["O", 0.1143, 0.2492, 0.8307], ["O", 0.7709, 0.1258, 0.784], ["O", 0.572, 0.7463, 0.8493], ["O", 0.572, 0.1543, 0.7558], ["O", 0.1227, 0.9357, 0.836]]}, "structure_after_r2scan": {"lattice_angstrom": [[9.567, 5.524, 0.0], [-9.567, 5.524, 0.0], [0.0, 0.0, 48.7]], "sites_fractional": [["Ga", 0.993, 0.4969, 0.5766], ["Ga", 0.1709, 0.8365, 0.5736], ["Ga", 0.9979, 0.9983, 0.5719], ["Ga", 0.1645, 0.3402, 0.5765], ["Ga", 0.3355, 0.6746, 0.5753], ["Ga", 0.3365, 0.1701, 0.5766], ["Ga", 0.5089, 0.4985, 0.5741], ["Ga", 0.6574, 0.8219, 0.5766], ["Ga", 0.5025, 0.0031, 0.5747], ["Ga", 0.6677, 0.3325, 0.577], ["Ga", 0.8393, 0.6761, 0.5795], ["Ga", 0.8352, 0.1657, 0.5756], ["N", 0.1633, 0.6623, 0.5628], ["N", 0.3368, 0.0069, 0.5617], ["N", 0.165, 0.1707, 0.5648], ["N", 0.338, 0.5037, 0.5652], ["N", 0.5002, 0.834, 0.5617], ["N", 0.5017, 0.3322, 0.5614], ["N", 0.6729, 0.6665, 0.5624], ["N", 0.827, 0.9924, 0.564], ["N", 0.6711, 0.1683, 0.563], ["N", 0.8312, 0.5058, 0.5644], ["N", 0.0032, 0.8356, 0.5623], ["N", 0.0005, 0.3347, 0.5617], ["Ga", 0.1655, 0.665, 0.5227], ["Ga", 0.3344, 0.0017, 0.5223], ["Ga", 0.1679, 0.1684, 0.5228], ["Ga", 0.3342, 0.5008, 0.5232], ["Ga", 0.5001, 0.8335, 0.5223], ["Ga", 0.5008, 0.3329, 0.5223], ["Ga", 0.6687, 0.667, 0.5228], ["Ga", 0.8309, 0.9987, 0.5227], ["Ga", 0.6671, 0.1674, 0.5229], ["Ga", 0.8325, 0.5012, 0.5238], ["Ga", 0.9995, 0.8318, 0.5221], ["Ga", 0.0, 0.3341, 0.5224], ["N", 0.0, 0.5, 0.5097], ["N", 0.1667, 0.8333, 0.5097], ["N", 0.0, 0.0, 0.5097], ["N", 0.1667, 0.3333, 0.5097], ["N", 0.3333, 0.6667, 0.5097], ["N", 0.3333, 0.1667, 0.5097], ["N", 0.5, 0.5, 0.5097], ["N", 0.6667, 0.8333, 0.5097], ["N", 0.5, 0.0, 0.5097], ["N", 0.6667, 0.3333, 0.5097], ["N", 0.8333, 0.6667, 0.5097], ["N", 0.8333, 0.1667, 0.5097], ["Ga", 0.0, 0.5, 0.4695], ["Ga", 0.1667, 0.8333, 0.4695], ["Ga", 0.0, 0.0, 0.4695], ["Ga", 0.1667, 0.3333, 0.4695], ["Ga", 0.3333, 0.6667, 0.4695], ["Ga", 0.3333, 0.1667, 0.4695], ["Ga", 0.5, 0.5, 0.4695], ["Ga", 0.6667, 0.8333, 0.4695], ["Ga", 0.5, 0.0, 0.4695], ["Ga", 0.6667, 0.3333, 0.4695], ["Ga", 0.8333, 0.6667, 0.4695], ["Ga", 0.8333, 0.1667, 0.4695], ["N", 0.1667, 0.6667, 0.4563], ["N", 0.3333, 1.0, 0.4563], ["N", 0.1667, 0.1667, 0.4563], ["N", 0.3333, 0.5, 0.4563], ["N", 0.5, 0.8333, 0.4563], ["N", 0.5, 0.3333, 0.4563], ["N", 0.6667, 0.6667, 0.4563], ["N", 0.8333, 1.0, 0.4563], ["N", 0.6667, 0.1667, 0.4563], ["N", 0.8333, 0.5, 0.4563], ["N", 0.0, 0.8333, 0.4563], ["N", 1.0, 0.3333, 0.4563], ["Ga", 0.1667, 0.6667, 0.4161], ["Ga", 0.3333, 1.0, 0.4161], ["Ga", 0.1667, 0.1667, 0.4161], ["Ga", 0.3333, 0.5, 0.4161], ["Ga", 0.5, 0.8333, 0.4161], ["Ga", 0.5, 0.3333, 0.4161], ["Ga", 0.6667, 0.6667, 0.4161], ["Ga", 0.8333, 1.0, 0.4161], ["Ga", 0.6667, 0.1667, 0.4161], ["Ga", 0.8333, 0.5, 0.4161], ["Ga", 0.0, 0.8333, 0.4161], ["Ga", 1.0, 0.3333, 0.4161], ["N", 0.0, 0.5, 0.403], ["N", 0.1667, 0.8333, 0.403], ["N", 0.0, 0.0, 0.403], ["N", 0.1667, 0.3333, 0.403], ["N", 0.3333, 0.6667, 0.403], ["N", 0.3333, 0.1667, 0.403], ["N", 0.5, 0.5, 0.403], ["N", 0.6667, 0.8333, 0.403], ["N", 0.5, 0.0, 0.403], ["N", 0.6667, 0.3333, 0.403], ["N", 0.8333, 0.6667, 0.403], ["N", 0.8333, 0.1667, 0.403], ["Ga", 0.0, 0.5, 0.3628], ["Ga", 0.1667, 0.8333, 0.3628], ["Ga", 0.0, 0.0, 0.3628], ["Ga", 0.1667, 0.3333, 0.3628], ["Ga", 0.3333, 0.6667, 0.3628], ["Ga", 0.3333, 0.1667, 0.3628], ["Ga", 0.5, 0.5, 0.3628], ["Ga", 0.6667, 0.8333, 0.3628], ["Ga", 0.5, 0.0, 0.3628], ["Ga", 0.6667, 0.3333, 0.3628], ["Ga", 0.8333, 0.6667, 0.3628], ["Ga", 0.8333, 0.1667, 0.3628], ["N", 0.1667, 0.6667, 0.3497], ["N", 0.3333, 1.0, 0.3497], ["N", 0.1667, 0.1667, 0.3497], ["N", 0.3333, 0.5, 0.3497], ["N", 0.5, 0.8333, 0.3497], ["N", 0.5, 0.3333, 0.3497], ["N", 0.6667, 0.6667, 0.3497], ["N", 0.8333, 1.0, 0.3497], ["N", 0.6667, 0.1667, 0.3497], ["N", 0.8333, 0.5, 0.3497], ["N", 0.0, 0.8333, 0.3497], ["N", 1.0, 0.3333, 0.3497], ["H", 0.3333, 1.0, 0.3287], ["H", 0.1667, 0.1667, 0.3287], ["H", 0.3333, 0.5, 0.3287], ["H", 0.5, 0.8333, 0.3287], ["H", 0.6667, 0.6667, 0.3287], ["H", 0.6667, 0.1667, 0.3287], ["H", 0.8333, 0.5, 0.3287], ["H", 0.0, 0.8333, 0.3287], ["H", 1.0, 0.3333, 0.3287], ["Ga", 0.0004, 0.5041, 0.0011], ["Ga", 0.1697, 0.8348, 0.001], ["Ga", 0.9946, 0.0017, 0.9983], ["Ga", 0.1717, 0.3325, 0.9986], ["Ga", 0.3245, 0.6547, 0.9997], ["Ga", 0.3322, 0.1672, 0.0023], ["Ga", 0.503, 0.4968, 0.0003], ["Ga", 0.6638, 0.828, 0.0005], ["Ga", 0.4968, 0.9966, 0.0016], ["Ga", 0.6656, 0.3302, 0.9996], ["Ga", 0.8418, 0.671, 0.9967], ["Ga", 0.8287, 0.161, 0.0017], ["N", 0.1679, 0.6693, 0.0146], ["N", 0.3334, 0.9997, 0.0137], ["N", 0.1609, 0.1646, 0.0133], ["N", 0.3351, 0.4955, 0.0139], ["N", 0.4934, 0.8265, 0.012], ["N", 0.5028, 0.3309, 0.0143], ["N", 0.6716, 0.6647, 0.012], ["N", 0.8287, 0.9967, 0.0146], ["N", 0.6638, 0.1625, 0.0141], ["N", 0.8288, 0.4994, 0.0129], ["N", 0.0039, 0.8392, 0.0124], ["N", 0.0007, 0.3322, 0.0108], ["Ga", 0.1673, 0.6675, 0.0537], ["Ga", 0.333, 0.9998, 0.0537], ["Ga", 0.1647, 0.1662, 0.053], ["Ga", 0.3336, 0.4991, 0.0532], ["Ga", 0.4989, 0.8318, 0.0528], ["Ga", 0.5012, 0.3337, 0.0535], ["Ga", 0.6681, 0.666, 0.0524], ["Ga", 0.8332, 0.9994, 0.0537], ["Ga", 0.6662, 0.1668, 0.0537], ["Ga", 0.8318, 0.5005, 0.0527], ["Ga", 1.0, 0.8343, 0.0525], ["Ga", 0.001, 0.3335, 0.0525], ["N", 0.0, 0.5, 0.0665], ["N", 0.1667, 0.8333, 0.0665], ["N", 0.0, 0.0, 0.0665], ["N", 0.1667, 0.3333, 0.0665], ["N", 0.3333, 0.6667, 0.0665], ["N", 0.3333, 0.1667, 0.0665], ["N", 0.5, 0.5, 0.0665], ["N", 0.6667, 0.8333, 0.0665], ["N", 0.5, 0.0, 0.0665], ["N", 0.6667, 0.3333, 0.0665], ["N", 0.8333, 0.6667, 0.0665], ["N", 0.8333, 0.1667, 0.0665], ["Ga", 0.0, 0.5, 0.1067], ["Ga", 0.1667, 0.8333, 0.1067], ["Ga", 0.0, 0.0, 0.1067], ["Ga", 0.1667, 0.3333, 0.1067], ["Ga", 0.3333, 0.6667, 0.1067], ["Ga", 0.3333, 0.1667, 0.1067], ["Ga", 0.5, 0.5, 0.1067], ["Ga", 0.6667, 0.8333, 0.1067], ["Ga", 0.5, 0.0, 0.1067], ["Ga", 0.6667, 0.3333, 0.1067], ["Ga", 0.8333, 0.6667, 0.1067], ["Ga", 0.8333, 0.1667, 0.1067], ["N", 0.1667, 0.6667, 0.1198], ["N", 0.3333, 1.0, 0.1198], ["N", 0.1667, 0.1667, 0.1198], ["N", 0.3333, 0.5, 0.1198], ["N", 0.5, 0.8333, 0.1198], ["N", 0.5, 0.3333, 0.1198], ["N", 0.6667, 0.6667, 0.1198], ["N", 0.8333, 1.0, 0.1198], ["N", 0.6667, 0.1667, 0.1198], ["N", 0.8333, 0.5, 0.1198], ["N", 0.0, 0.8333, 0.1198], ["N", 1.0, 0.3333, 0.1198], ["Ga", 0.1667, 0.6667, 0.16], ["Ga", 0.3333, 1.0, 0.16], ["Ga", 0.1667, 0.1667, 0.16], ["Ga", 0.3333, 0.5, 0.16], ["Ga", 0.5, 0.8333, 0.16], ["Ga", 0.5, 0.3333, 0.16], ["Ga", 0.6667, 0.6667, 0.16], ["Ga", 0.8333, 1.0, 0.16], ["Ga", 0.6667, 0.1667, 0.16], ["Ga", 0.8333, 0.5, 0.16], ["Ga", 0.0, 0.8333, 0.16], ["Ga", 1.0, 0.3333, 0.16], ["N", 0.0, 0.5, 0.1731], ["N", 0.1667, 0.8333, 0.1731], ["N", 0.0, 0.0, 0.1731], ["N", 0.1667, 0.3333, 0.1731], ["N", 0.3333, 0.6667, 0.1731], ["N", 0.3333, 0.1667, 0.1731], ["N", 0.5, 0.5, 0.1731], ["N", 0.6667, 0.8333, 0.1731], ["N", 0.5, 0.0, 0.1731], ["N", 0.6667, 0.3333, 0.1731], ["N", 0.8333, 0.6667, 0.1731], ["N", 0.8333, 0.1667, 0.1731], ["Ga", 0.0, 0.5, 0.2133], ["Ga", 0.1667, 0.8333, 0.2133], ["Ga", 0.0, 0.0, 0.2133], ["Ga", 0.1667, 0.3333, 0.2133], ["Ga", 0.3333, 0.6667, 0.2133], ["Ga", 0.3333, 0.1667, 0.2133], ["Ga", 0.5, 0.5, 0.2133], ["Ga", 0.6667, 0.8333, 0.2133], ["Ga", 0.5, 0.0, 0.2133], ["Ga", 0.6667, 0.3333, 0.2133], ["Ga", 0.8333, 0.6667, 0.2133], ["Ga", 0.8333, 0.1667, 0.2133], ["N", 0.1667, 0.6667, 0.2265], ["N", 0.3333, 1.0, 0.2265], ["N", 0.1667, 0.1667, 0.2265], ["N", 0.3333, 0.5, 0.2265], ["N", 0.5, 0.8333, 0.2265], ["N", 0.5, 0.3333, 0.2265], ["N", 0.6667, 0.6667, 0.2265], ["N", 0.8333, 1.0, 0.2265], ["N", 0.6667, 0.1667, 0.2265], ["N", 0.8333, 0.5, 0.2265], ["N", 0.0, 0.8333, 0.2265], ["N", 1.0, 0.3333, 0.2265], ["H", 0.3333, 1.0, 0.2474], ["H", 0.1667, 0.1667, 0.2474], ["H", 0.3333, 0.5, 0.2474], ["H", 0.5, 0.8333, 0.2474], ["H", 0.6667, 0.6667, 0.2474], ["H", 0.6667, 0.1667, 0.2474], ["H", 0.8333, 0.5, 0.2474], ["H", 0.0, 0.8333, 0.2474], ["H", 1.0, 0.3333, 0.2474], ["Si", 0.7472, 0.5837, 0.8094], ["O", 0.3718, 0.8081, 0.9254], ["O", 0.8776, 0.6584, 0.666], ["Si", 0.0272, 0.689, 0.9502], ["O", 0.7026, 0.7769, 0.7033], ["O", 0.0978, 0.9451, 0.7512], ["O", 0.7986, 0.0446, 0.6924], ["O", 0.4826, 0.9647, 0.611], ["O", 0.8295, 0.8445, 0.8568], ["Si", 0.054, 0.437, 0.6805], ["O", 0.4014, 0.3035, 0.92], ["O", 0.4974, 0.2271, 0.7098], ["Si", 0.1289, 0.3603, 0.8122], ["Si", 0.2497, 0.9876, 0.8173], ["Si", 0.7696, 0.1005, 0.7212], ["Si", 0.724, 0.0632, 0.8959], ["O", 0.0483, 0.6608, 0.9187], ["O", 0.8695, 0.7495, 0.6147], ["O", 0.97, 0.9594, 0.7069], ["Pr", 0.4893, 0.8979, 0.8325], ["Si", 0.3167, 0.3671, 0.7674], ["O", 0.4871, 0.0153, 0.9614], ["Si", 0.506, 0.3187, 0.6264], ["O", 0.1864, 0.824, 0.8054], ["O", 0.192, 0.8331, 0.9603], ["O", 0.6982, 0.4191, 0.8014], ["O", 0.2762, 0.4177, 0.7947], ["O", 0.3008, 0.7185, 0.8565], ["O", 0.3044, 0.6931, 0.6157], ["O", 0.662, 0.1389, 0.9175], ["O", 0.3269, 0.3255, 0.6964], ["O", 0.1948, 0.2177, 0.7556], ["O", 0.9441, 0.4482, 0.6129], ["Si", 0.361, 0.325, 0.9508], ["O", 0.9079, 0.704, 0.8079], ["O", 0.1977, 0.8496, 0.6098], ["O", 0.6745, 0.599, 0.7806], ["O", 0.1846, 0.1095, 0.8919], ["O", 0.8574, 0.1583, 0.878], ["Si", 0.5465, 0.614, 0.63], ["O", 0.9646, 0.0469, 0.7807], ["O", 0.3231, 0.1809, 0.966], ["O", 0.0867, 0.9022, 0.6512], ["O", 0.9956, 0.5524, 0.9666], ["O", 0.1716, 0.5483, 0.6588], ["O", 0.9625, 0.31, 0.6588], ["O", 0.6812, 0.392, 0.7466], ["Si", 0.1163, 0.0695, 0.7717], ["O", 0.5853, 0.7416, 0.6099], ["Si", 0.908, 0.1564, 0.7742], ["Si", 0.6797, 0.7089, 0.8575], ["Si", 0.5974, 0.0084, 0.767], ["O", 0.4005, 0.0488, 0.8287], ["O", 0.3548, 0.2174, 0.6128], ["O", 0.4662, 0.2114, 0.8799], ["O", 0.5905, 0.9508, 0.8789], ["O", 0.3338, 0.0313, 0.9211], ["Si", 0.9644, 0.3253, 0.626], ["O", 0.7251, 0.2173, 0.7146], ["O", 0.381, 0.5259, 0.6365], ["O", 0.8515, 0.8883, 0.6578], ["Si", 0.9729, 0.6432, 0.6901], ["Si", 0.213, 0.4764, 0.9415], ["O", 0.4899, 0.4643, 0.9637], ["O", 0.7648, 0.1098, 0.9637], ["Si", 0.0635, 0.8998, 0.7201], ["O", 0.2131, 0.3385, 0.9588], ["O", 0.5948, 0.4963, 0.701], ["Si", 0.2495, 0.5436, 0.6325], ["Si", 0.8004, 0.9809, 0.9506], ["Pr", 0.4462, 0.7055, 0.8928], ["Si", 0.8307, 0.9182, 0.6898], ["O", 0.2567, 0.5887, 0.966], ["O", 0.625, 0.6317, 0.8874], ["O", 0.1459, 0.4122, 0.7027], ["O", 0.0559, 0.4235, 0.9299], ["O", 0.4989, 0.3213, 0.659], ["O", 0.6223, 0.6439, 0.6583], ["O", 0.8355, 0.4277, 0.9026], ["Si", 0.3051, 0.4496, 0.7099], ["O", 0.8818, 0.176, 0.6116], ["O", 0.6855, 0.5791, 0.8398], ["O", 0.0914, 0.5091, 0.881], ["O", 0.3385, 0.4726, 0.7419], ["O", 0.0072, 0.3054, 0.7882], ["O", 0.4895, 0.8874, 0.7854], ["Si", 0.1433, 0.5924, 0.8524], ["O", 0.4246, 0.5955, 0.6951], ["O", 0.6276, 0.298, 0.6134], ["O", 0.6671, 0.2891, 0.9628], ["O", 0.5556, 0.4866, 0.6128], ["Si", 0.6124, 0.2381, 0.7326], ["O", 0.6775, 0.8388, 0.9634], ["Si", 0.5855, 0.6313, 0.6911], ["O", 0.2206, 0.0815, 0.7956], ["Si", 0.0494, 0.7668, 0.8255], ["O", 0.0339, 0.6487, 0.8466], ["O", 0.1413, 0.3969, 0.6147], ["O", 0.9072, 0.1713, 0.7406], ["Si", 0.9988, 0.4974, 0.9078], ["O", 0.9511, 0.4875, 0.6931], ["O", 0.3391, 0.9203, 0.6554], ["Si", 0.3421, 0.9171, 0.9392], ["Si", 0.3381, 0.1545, 0.901], ["O", 0.3242, 0.5087, 0.9184], ["O", 0.7771, 0.982, 0.9182], ["O", 0.1316, 0.7271, 0.6789], ["Si", 0.1968, 0.8893, 0.6717], ["O", 0.9744, 0.7279, 0.7172], ["O", 0.4546, 0.3524, 0.7706], ["O", 0.2057, 0.9645, 0.7006], ["O", 0.6441, 0.97, 0.7374], ["Pr", 0.6375, 0.4247, 0.8898], ["Si", 0.9189, 0.7957, 0.6465], ["Si", 0.4782, 0.3373, 0.692], ["O", 0.9084, 0.7238, 0.9607], ["Pr", 0.0051, 0.0713, 0.8645], ["O", 0.1338, 0.4936, 0.8271], ["Si", 0.6469, 0.1482, 0.9496], ["Si", 0.3342, 0.8666, 0.6244], ["O", 0.9534, 0.0299, 0.9628], ["Si", 0.6219, 0.4336, 0.7734], ["O", 0.104, 0.2372, 0.8319], ["O", 0.7472, 0.0946, 0.7842], ["O", 0.5543, 0.7281, 0.8458], ["O", 0.5486, 0.1215, 0.7564], ["O", 0.1087, 0.9254, 0.8387]]}, "definitions": "The barrier for holes is the channel's valence edge less the insulator's, and that for electrons is the insulator's conduction edge less the channel's. By our own rule, the glass's valence edge passes over one filled level for every 20 anions, which in oxides usually puts it 0.2 to 0.7 eV under the highest, and with nitrogen can put it further. Its conduction edge passes over up to as many empty levels that are spread over fewer than ten atoms.", "run_times": ["r²SCAN and HSE06 on the channel's crystal in our DFT code (4 atoms): 11 s on 16 vCPUs (Intel Xeon).", "melt, quench and vibrations of the glass with PET-MAD, 6 runs (115 atoms): 2,128 to 2,393 s each on 4 vCPUs (AMD EPYC).", "r²SCAN relaxation of the glass in our DFT code, 6 runs (115 atoms): 228 to 1,319 s each on 16 vCPUs (Intel Xeon).", "levels of the glass in our DFT code, once with HSE06 and twice with dielectric-dependent PBE0, 6 runs (115 atoms): 410 to 557 s each on 16 vCPUs (Intel Xeon).", "melt and quench of the insulator on the channel with PET-MAD, 10 runs (295 atoms): 1,626 to 1,943 s each on 16 vCPUs (AMD EPYC, Intel Xeon).", "r²SCAN relaxation of the stack in our DFT code, 10 runs (385 atoms): 667 to 1,728 s each on 16 vCPUs (Intel Xeon)."]}